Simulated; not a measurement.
{"formula": "Y3Rh2Si3", "space_group": "Cmcm", "property": "dilute substitutional solute", "of": {"solute": "P"}, "method": {"name": "r²SCAN supercell, relaxed in a fixed cell and corrected for its strain", "program": "dft", "known_error": "In pure non-magnetic metals, plain r²SCAN missed 22 measured heats of solution by 0.13 eV on average and up to 0.5, 32 changes of volume by 0.6 Å³ and up to 3.8, with transition metals' the worst, and 18 bindings with a vacancy by 0.07 eV and up to 0.2, and all three heats at saturation were 0.3 to 0.7 eV too high; no compound was checked."}, "notes": ["One atom of P took the place of one of Si or Rh or Y in a supercell of 80 atoms that repeats every 10.7 Å, and the atoms were relaxed in the fixed cell. Each of five unlike sites was calculated.", "An element's sites are numbered in the order in which the structure lists them."], "caution": "Some of these results are doubtful; see the notes after them.", "values": {"replaces": "Si", "site": ["Si", "4c", 0, 0.8361, 0.25], "heat_of_solution_from_its_element_eV": -2.51, "chemical_potential_of_the_replaced_atom_for_that_heat_from_its_element_eV": -1.31, "heat_of_solution_at_saturation_eV": 0.7, "change_of_volume_Å3_per_solute_atom": -3.1}, "structure": {"cell": {"a": 4.177, "b": 10.655, "c": 13.749}, "sites": [["Y", "4c", 0, 0.1445, 0.25], ["Y", "8f", 0, 0.4203, 0.1136], ["Rh", "8f", 0, 0.2854, 0.5794], ["Si", "4c", 0, 0.8361, 0.25], ["Si", "8f", 0, 0.1117, 0.0396]], "relaxed_in": "r²SCAN", "starting_structure": "a calculated one from the Materials Project"}, "ground_state": {"method": "r²SCAN", "program": "dft", "energy_above_hull_meV_per_atom": 5, "magnetic_order": "none"}, "notes_on_the_results": {"notes": ["Its heat of solution on Si1 is −2.51 eV, counted from black P (space group Cmce; measured enthalpies usually start from red P or else from white P, which lies higher), so dissolving it gives off heat. That is for the growth of the host that favours the solute most, with a chemical potential, counted from the element at 0 K, of −1.31 eV for Si, in equilibrium with solid YRhSi from the Materials Project and solid Y₄Rh₄Si₃ (structure by analogy). The heat would be −1.95 eV on Si2, −0.32 eV on Rh, 1.51 eV on Y1 and 2.73 eV on Y2, in the growth that favours each. So those differences needn't be site preferences. The P prefers the site of Si1 to that of Rh by 2.19 eV where the host is grown poorest in Si, and the site of Si1 to that of Rh by 2.03 eV where it is poorest in Rh or Y. At saturation the heat on Si1 is 0.70 eV, with chemical potentials, counted from the elements at 0 K, of −3.05 eV for P and −1.15 eV for Si, in equilibrium with solid YRhSi from the Materials Project, solid Y₂RhSi₂ from the Materials Project and solid YP from the Materials Project. The higher the heat at saturation, the less dissolves.", "With the P on Si1, relaxing moves the nearest atoms: 2 Rh by 0.02 Å outwards; 6 Y by 0.03 Å inwards on average. The P ends 0.06 Å off the site, and as nearest neighbours has 2 Rh at 2.73 Å and 7 Y at 2.91 to 3.22 Å. By the cell's stress and the host's bulk modulus, each atom of P would shrink the crystal by 3.1 Å³, or 16% of a mean atom's volume. This state has no moments, and no run started with one on the solute.", "On Si2 the P would change the volume by −2.7 Å³, and has 3 Rh at 2.47 to 2.62 Å, 1 Si at 2.60 Å and 3 Y at 2.82 to 2.96 Å. On Rh it would change the volume by +1.0 Å³, ends 0.74 Å off the site, and has 3 Si at 2.41 to 2.57 Å and 2 Y at 2.80 Å. On Y1 it would change the volume by −3.5 Å³, ends 1.36 Å off the site, and has 1 Si at 2.30 Å and 2 Rh at 2.58 Å. On Y2 it would change the volume by −3.1 Å³, ends 0.67 Å off the site, and has 3 Rh at 2.38 to 2.46 Å and 2 Si at 2.84 Å.", "No site between the atoms was calculated. Each cell was relaxed again after the P had been pushed 0.3 Å off its place, so that no symmetry could hold it. That lowered the cell's energy by 1.18 eV for the lone P on Y1, and the results above are for that form. A lower form may still have been missed. Zero-point motion and the entropy of vibrations are left out."]}, "run_times": {"this_property": ["Choice of a supercell: 3 s on 16 vCPUs (AMD EPYC).", "r²SCAN single point, 15 runs: from 65 s (16 atoms, 600 k-points) to 5.8 min (80 atoms, 18 k-points, spin-polarised) on 16 vCPUs (AMD EPYC), summing to 46 min.", "r²SCAN relaxation in a fixed cell, 16 runs (80 atoms, 18 k-points): from 55 s (4 steps) to 3.1 min (11 steps) on 16 vCPUs (AMD EPYC), summing to 26 min.", "Together these used 19 vCPU-hours.", "Its runs, timed or not, include those on the perfect crystal, but not any shared ones behind its elements' energies and its competing phases."]}}